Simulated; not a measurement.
{"formula": "C6H9NO6", "space_group": "Cc", "property": "spin–orbit splittings at the band edges", "method": {"name": "r²SCAN with spin–orbit coupling", "program": "dft", "known_error": "In our tests on 11 semiconductors with no atom heavier than tellurium, r²SCAN's split-off energies were typically 5% under the measured ones (in Carrier and Wei, arXiv:cond-mat/0403409), while its gaps are usually too narrow, and its spin splittings have had only one test against measurement (Sakano et al., arXiv:1205.3005)."}, "notes": ["The bands, and so the gap, were made self-consistent with spin–orbit coupling, with no atom moved.", "Coordinates of k are in the reciprocal axes of the conventional cell.", "The remaining notes are on the crystal's structure and ground state.", "In a crystal of molecules, the gap in r²SCAN+rVV10 was typically 35 to 45% narrower than by G₀W₀ in our tests."], "structure": {"cell": {"a": 7.758, "b": 18.551, "c": 6.379, "beta": 127.77}, "sites": [["C", "4a", 0, 0.051, 0], ["C", "4a", -0.0124, 0.3421, 0.1677], ["C", "4a", 0.1729, 0.3676, 0.9638], ["C", "4a", 0.2173, 0.2886, 0.9587], ["C", "4a", 0.375, 0.3807, 0.4514], ["C", "4a", 0.3792, 0.1102, 0.7496], ["H", "4a", 0.0164, 0.382, 0.7771], ["H", "4a", 0.0614, 0.2951, 0.2952], ["H", "4a", 0.1143, 0.4378, 0.1623], ["H", "4a", 0.2247, 0.2154, 0.7507], ["H", "4a", 0.2882, 0.0089, 0.2502], ["H", "4a", 0.3, 0.4012, 0.9887], ["H", "4a", 0.3463, 0.3779, 0.5987], ["H", "4a", 0.3666, 0.1756, 0.4642], ["H", "4a", 0.4637, 0.3329, 0.4671], ["O", "4a", 0.2023, 0.0563, 0.2118], ["O", "4a", 0.2118, 0.2721, 0.7554], ["O", "4a", 0.2307, 0.138, 0.7475], ["O", "4a", 0.2523, 0.2459, 0.1262], ["O", "4a", 0.4138, 0.4986, 0.8561], ["O", "4a", 0.4458, 0.0463, 0.8107], ["N", "4a", 0.1596, 0.3842, 0.1826]], "relaxed_in": "r²SCAN+rVV10", "starting_structure": "a measured one from the Crystallography Open Database"}, "values": {"r²SCAN_gap_without_the_coupling_eV": 5.35, "r²SCAN_gap_with_the_coupling_eV": 5.35, "valence_top_at": "zone-boundary point k = (0.5, 0.5, 0)", "conduction_bottom_at": "Γ", "valence_spin_splitting_meV": 0, "valence_spin_splitting_coefficient_α_eV_Å": "under 0.05", "conduction_spin_splitting_meV": 0, "conduction_spin_splitting_coefficient_α_eV_Å": "under 0.05"}, "ground_state": {"method": "r²SCAN+rVV10", "program": "dft", "energy_above_hull_meV_per_atom": 154, "magnetic_order": "none"}, "notes_on_the_results": {"notes": ["Without the coupling, neither edge is a threefold level that lies clear of the other bands, so no split-off energy is given.", "Spins at the valence edge: the band's two branches lie within 1 meV of each other. Near the zone-boundary point k = (0.5, 0.5, 0) they have no splitting that is linear in k, or one with a coefficient under 0.05 eV Å.", "Spins at the conduction edge: the band's two branches lie within 1 meV of each other. Near Γ they have no splitting that is linear in k, or one with a coefficient under 0.05 eV Å."]}, "run_times": {"this_property": ["r²SCAN single point (44 atoms, 32 k-points): 10 s on 4 vCPUs (AMD EPYC).", "r²SCAN single point (44 atoms, 96 k-points): 15 s on 16 vCPUs (AMD EPYC).", "r²SCAN single point with band energies, 2 runs (44 atoms, 32 k-points): 10 s (bands at 13 k-points) and 17 s (bands at 55 k-points) on 16 vCPUs (AMD EPYC).", "r²SCAN+SOC single point with band energies (44 atoms, 32 k-points, with a search for the band edges over many further k-points): 89 s on 16 vCPUs (AMD EPYC).", "Together these used 36 vCPU-minutes."]}}